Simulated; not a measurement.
{"formula": "Ca2ZnBi2", "space_group": "Cmc2_1", "property": "dielectric response", "method": {"name": "r²SCAN perturbation theory for the field, and r²SCAN+rVV10 finite displacements for the vibrations, at 0 K", "program": "dft", "known_error": "In our tests against measurements, in r²SCAN, electronic permittivities of main-group and closed-shell compounds were typically 4% too high (65 crystals), and static ones from 20 to 40 were 16% off (20, mostly measured at room temperature)."}, "notes": ["The indices and the reflectance, at normal incidence, hold well below the gap and above the vibrations, and the polarisability is by Clausius and Mossotti's relation. A single permittivity is a mean over directions, and the single index and the reflectance follow from the mean electronic permittivity. The principal indices are listed lowest first, and the birefringence is their spread.", "Tensors have x along a and y in the plane of a and b, and a Born tensor is that of the atom at its site's listed position, with a row for each direction of the field. An element's sites are numbered in the structure's order.", "The listed frequencies are harmonic, at Γ and transverse, with each degenerate set given once. Stability away from Γ wasn't calculated.", "The static permittivity is for a cell that keeps its shape, so it leaves out any part from a piezoelectric strain.", "The remaining notes are on the crystal's structure and ground state.", "Without spin–orbit coupling, the gap in r²SCAN+rVV10 of a compound of Pb, Bi or Po can be far wider than the real one, as it is in PbTe and Bi₂Te₃.", "With spin–orbit coupling a gap in r²SCAN+rVV10 is usually too narrow, so it needn't be nearer the real one than the gap without."], "caution": "Some of these results are doubtful; see the notes after them.", "structure": {"cell": {"a": 4.629, "b": 17.256, "c": 7.296}, "sites": [["Ca", "4a", 0, 0.0162, 0], ["Ca", "4a", 0, 0.2028, 0.3004], ["Zn", "4a", 0, 0.4094, 0.1629], ["Bi", "4a", 0, 0.1697, 0.7613], ["Bi", "4a", 0, 0.429, 0.7758]], "relaxed_in": "r²SCAN+rVV10", "starting_structure": "a calculated one, made by putting other elements into a structure from the Materials Project or the Crystallography Open Database and relaxing it with the learned potential PET-OMat"}, "values": {"static_permittivity": 23.3, "electronic_permittivity": 14.4, "ionic_permittivity": 8.9, "refractive_index": 3.79, "principal_refractive_indices": [3.76, 3.796, 3.827], "birefringence": 0.067, "reflectance_below_the_gap": 0.34, "electronic_polarisability_Å3_per_formula_unit": 28.4, "static_permittivity_tensor": [[20.0, 0, 0], [0, 21.9, 0], [0, 0, 27.9]], "electronic_permittivity_tensor": [[14.1, 0, 0], [0, 14.4, 0], [0, 0, 14.6]], "born_charges_e": [{"site": "Ca1", "mean": 1.9, "tensor": [[2.33, 0, 0], [0, 1.37, -0.38], [0, 0, 1.99]]}, {"site": "Ca2", "mean": 2.7, "tensor": [[2.49, 0, 0], [0, 3.52, -0.23], [0, -0.55, 2.08]]}, {"site": "Zn", "mean": 1.73, "tensor": [[2.11, 0, 0], [0, 1.47, -0.21], [0, 0.16, 1.61]]}, {"site": "Bi1", "mean": -3.22, "tensor": [[-3.56, 0, 0], [0, -3.43, -0.14], [0, 0.14, -2.67]]}, {"site": "Bi2", "mean": -3.11, "tensor": [[-3.37, 0, 0], [0, -2.92, 0.33], [0, 0.25, -3.02]]}], "infrared_active_frequencies_cm-1": [45, 48, 53, 64, 67, 72, 86, 90, 99, 106, 114, 127, 129, 146, 155, 159, 161, 172, 174, 189, 191, 234], "permittivity_that_each_adds": [0.06, 0.03, 0.02, 2.93, 0.01, 0.0, 0.01, 0.03, 0.0, 0.42, 0.11, 0.68, 0.08, 1.25, 0.91, 1.5, 0.11, 0.18, 0.05, 0.39, 0.11, 0.02], "other_optical_frequencies_cm-1": [53, 82, 138, 156, 175], "highest_polar_longitudinal_frequency_cm-1": 235}, "ground_state": {"method": "r²SCAN+rVV10", "program": "dft", "energy_above_hull_meV_per_atom": 8, "magnetic_order": "none"}, "notes_on_the_results": {"notes": ["The least direct gap is only 0.35 eV in r²SCAN+rVV10, whose gaps are usually too narrow, and spin–orbit coupling is left out, so the electronic permittivity and the figures that follow from it may be far off.", "Of the 8.90 that the ions add to the mean permittivity, 2.93 comes from the vibration at 64 cm⁻¹ (kinetic energy 85% Ca and 14% Bi), 1.50 from that at 159 cm⁻¹ (53% Ca, 26% Zn and 21% Bi) and 1.25 from that at 146 cm⁻¹ (62% Zn, 22% Bi and 15% Ca). The polar vibrations' mean frequency, weighted by what each adds and taken over inverse squares, is 94 cm⁻¹.", "The lowest optical vibration's kinetic energy is 89% Bi and 10% Ca, and the highest one's 97% Ca.", "Spin–orbit coupling closes the gap in r²SCAN+rVV10, so these values, which leave it out, may be far off.", "The remaining notes are on the crystal's structure and ground state.", "Spin–orbit coupling takes the ground state's density of states at the Fermi level from 0.00 to 0.02 per eV per atom."]}, "run_times": {"this_property": ["r²SCAN+rVV10 finite-difference Γ-point phonons with their ground state (10 atoms, 160 k-points): 3.3 min on 16 vCPUs (AMD EPYC).", "r²SCAN DFPT permittivity and Born charges with their ground state (10 atoms, 160 k-points, 1,170-point k-mesh for the density and further k-points of its own for the field's response): 3.5 min on 16 vCPUs (AMD EPYC).", "Together these used 1.8 vCPU-hours."]}}